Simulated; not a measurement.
{"formula": "C14H20MnN2O10", "space_group": "P-1", "property": "magnetic ordering temperature, exchange couplings and magnons", "method": {"name": "r²SCAN+rVV10 fit to collinear orders' energies, with a classical Monte Carlo", "program": "The DFT code and UppASD 6.0.2", "known_error": "On insulators in our tests, it came within a quarter of the measured ordering temperature for 8 of 17, and was mostly too high."}, "notes": ["These values belong to the calculated collinear order, which may well not be the real one, and another order would have others.", "The couplings are from the energies of collinear orders, with the relaxed crystal held. 14 runs were made, in cells of up to 94 atoms. The k-meshes have 12 to 18 points.", "The model leaves out anisotropy, which can hold a collinear order against a small gain.", "The Curie–Weiss temperature is much rougher than an ordering temperature, and can have the wrong sign where couplings compete.", "A coupling's neighbours are the number of such pairs that an atom of its first site has, on average.", "With the same couplings, quantum spins S would have mean-field and Curie–Weiss temperatures (S + 1)/S times as large as these classical ones.", "For Cr, Mn, Fe and Ni, r²SCAN's couplings are about 1.2 to 2.2 times too strong (judging by Alaei et al., arXiv:2504.15764). Classical spins order too low, which partly hides that in the temperature.", "The remaining notes are on the crystal's structure and ground state.", "Without a U, the gap in r²SCAN+rVV10 of a compound with moments on an open d shell can be several times too narrow.", "r²SCAN+rVV10 can choose the wrong magnetic order, or give one to a crystal that really has none."], "caution": "Some of these results are doubtful; see the notes after them.", "values": {"curie_temperature_K": null, "mean_field_temperature_K": null, "curie_weiss_temperature_K": -0.72, "model_keeps_the_order": false, "magnon_bandwidth_meV": null, "mean_spins_with_what_they_induce_μB": {"Mn": 5.0}, "chief_couplings": [{"pair": "Mn–Mn", "distance_Å": 5.35, "neighbours": 2, "J_meV": -0.09}, {"pair": "Mn–Mn", "distance_Å": 9.93, "neighbours": 2, "J_meV": -0.01}]}, "structure": {"cell": {"a": 5.345, "b": 8.487, "c": 9.933, "alpha": 105.63, "beta": 99.94, "gamma": 103.32}, "sites": [["N", "2i", 0.1396, 0.2749, 0.6188], ["H", "2i", 0.193, 0.2557, 0.8261], ["H", "2i", 0.1869, 0.3509, 0.1266], ["H", "2i", 0.225, 0.8344, 0.3533], ["H", "2i", 0.2637, 0.7905, 0.0615], ["H", "2i", 0.3254, 0.2517, 0.3108], ["H", "2i", 0.4214, 0.3116, 0.0548], ["H", "2i", 0.4338, 0.9657, 0.6188], ["H", "2i", 0.4607, 0.3986, 0.7989], ["H", "2i", 0.4804, 0.9684, 0.1388], ["H", "2i", 0.4986, 0.3765, 0.5784], ["Mn", "1a", 0, 0, 0], ["C", "2i", 0.0736, 0.8694, 0.6804], ["C", "2i", 0.1179, 0.8197, 0.4344], ["C", "2i", 0.1301, 0.4973, 0.84], ["C", "2i", 0.1968, 0.2307, 0.3811], ["C", "2i", 0.2273, 0.891, 0.5793], ["C", "2i", 0.2451, 0.3531, 0.7745], ["C", "2i", 0.294, 0.3004, 0.5273], ["O", "2i", 0.09, 0.5016, 0.226], ["O", "2i", 0.1752, 0.9379, 0.8167], ["O", "2i", 0.2533, 0.2575, 0.0741], ["O", "2i", 0.2712, 0.6009, 0.9606], ["O", "2i", 0.2898, 0.9099, 0.1217]], "relaxed_in": "r²SCAN+rVV10", "starting_structure": "a measured one from the Crystallography Open Database"}, "ground_state": {"method": "r²SCAN+rVV10", "program": "dft", "energy_above_hull_meV_per_atom": 147, "magnetic_order": "ferromagnetic", "kind_of_order_is_decided_in_this_method": false}, "notes_on_the_results": {"notes": ["They are fitted to E = −Σ J e·e over pairs of unit vectors, so a positive J favours parallel spins. There are 4 couplings, out to 9.9 Å, which take in those of longer bonds. Of the couplings, 2 are too small to tell from none, and taken as none. The fit misses the energies by 0.00 meV per spin, where those energies span 0.19 meV per spin. One of the orders lies 0.19 meV per spin below the calculated order.", "All of one atom's couplings add up to: Mn −0.19 meV.", "Cooled in UppASD, the model ends in a spiral or canted state, 0.19 meV per spin below this order. In that state the Mn–Mn pairs at 5.35 Å that are parallel in this order have a mean cosine of −1.00, and the Mn–Mn pairs at 9.93 Å that are parallel in this order have a mean cosine of −1.00.", "In a classical Monte Carlo (UppASD) the cooled state orders at 0.17 K, against 0.72 K in mean field. Since that state isn't the collinear order that was calculated, neither of its temperatures is given as a value. In one direction its order has next to no stiffness, since its layers or chains are hardly coupled or since couplings cancel, and a lone layer or chain of such spins never quite orders. So the Monte Carlo's figure is only an estimate: the temperature at which the order spreads across the finite sample that was simulated, or across one of its layers. Whether and where the real crystal orders would depend on its anisotropy and on quantum fluctuations, which are left out.", "The remaining notes are on the crystal's structure and ground state.", "Its volume ends 7% smaller and its cell's b ends 6% shorter than in the measured structure from which it began. The calculation leaves out thermal and zero-point expansion.", "The magnetic order is undecided, since the lowest states are too close to rank with confidence.", "The gap depends on the order: in r²SCAN+rVV10 and on the same k-points, another state, with opposed spins and no net moment, has a gap that is 0.11 eV wider."]}, "run_times": {"this_property": ["r²SCAN+rVV10 single point, 14 runs (94 atoms, spin-polarised): from 13 s (12 k-points) to 27 s (18 k-points) on 16 vCPUs (AMD EPYC), summing to 4.2 min.", "UppASD, classical Heisenberg Monte Carlo temperature scan with the model's ground state (1 spin and 2 couplings per cell, supercells of some thousands of spins): 23 s on 16 vCPUs (AMD EPYC).", "Together these used 74 vCPU-minutes."]}}